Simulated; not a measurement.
{"formula": "KCoRhSe3", "space_group": "P2_1/m", "property": "relaxed structure and formation energy", "method": {"name": "r²SCAN", "program": "dft", "known_error": "On compounds other than oxides and halides in our tests, it missed measured formation enthalpies by 0.06 eV per atom and volumes by 1.6% on average. Its competing phases and elements may have used any of our builds. Put on one zero, their energies agreed within 0.13 meV per atom in nine of ten, but about one magnetic run in fifty ended in another state."}, "notes": ["A learned potential took the relaxation's first steps, and DFT finished it. No distortion of lower symmetry was looked for, except any that an order of spins or orbitals brings, so the crystal may be unstable against one.", "The hull is built from a list of measured and predicted phases of these elements, in the same method. Most of those were relaxed by a learned potential and then loosely by DFT, which in a few left the potential's cell as it was.", "In our tests the cohesive energies of 22 transition metals missed by 0.4 eV per atom on average, and a compound carries its elements' errors in proportion.", "A label such as Se1 counts that element's sites, in the structure's order.", "Our list of phases has no other structure of this formula, so none was compared.", "Its gap is called direct or indirect in the zone of the magnetic cell, which is twice as large as the crystal's primitive cell and folds its bands.", "r²SCAN's large moments can open a gap in a chalcogenide or pnictide of Fe, Co or Ni that is really a metal, as FeSe is, though a real gap may also be over twice as wide.", "r²SCAN can choose the wrong magnetic order, or give one to a crystal that really has none.", "r²SCAN puts the magnetic metals Cr, Fe and Co too low in energy beside many of their compounds, so this crystal's energy above the hull may be too high."], "caution": "Some of these results are doubtful; see the notes after them.", "values": {"formation_energy_eV_per_atom": -0.697, "energy_above_hull_meV_per_atom": 2, "cohesive_energy_eV_per_atom": 3.8, "band_gap_eV": 0.67, "gap_is_direct": false, "least_direct_gap_eV": 0.8, "density_g_per_cm3": 5.26, "volume_Å3_per_atom": 23.02, "magnetic_order": "antiferromagnetic", "kind_of_order_is_decided_in_this_method": true, "net_moment_μB_per_formula_unit": 0.0, "dimensions_of_bonding": 3, "is_polar": false, "nearest_neighbours_Å": {"Co–Se": 2.36, "Rh–Se": 2.47, "K–Se": 3.3}, "neighbours": {"K": "7 Se at 3.30 to 3.47 Å [1 more Se at 4.14 Å]", "Co": "4 Se (1 at 2.36, 2 at 2.41 and 1 at 2.46 Å) and 2 Co at 2.65 Å [CoSe₄ tetrahedron, angles 103 to 114°]", "Rh": "6 Se at 2.47 to 2.59 Å [RhSe₆ octahedron, angles 83 to 98°]", "Se1": "1 Co at 2.36 Å, 2 Rh at 2.57 Å and 3 K (2 at 3.34 and 1 at 3.47 Å)", "Se2": "3 Rh (1 at 2.47 and 2 at 2.50 Å) and 2 K at 3.30 Å", "Se3": "3 Co (2 at 2.41 and 1 at 2.46 Å), 1 Rh at 2.59 Å and 2 K at 3.38 Å"}, "shortest_distances_of_other_pairs_Å": {"Co–Rh": 3.07, "Rh–Rh": 3.72, "K–K": 3.78, "K–Co": 3.91}, "lowest_mixture_of_other_formulas": [{"formula": "K2Co3Se4", "space_group": "Ibam", "share_of_atoms": 0.375, "formation_energy_eV_per_atom": -0.721, "structure_is_from": "our own calculations"}, {"formula": "KRh4Se8", "space_group": "C2/m", "share_of_atoms": 0.361, "formation_energy_eV_per_atom": -0.651, "structure_is_by_analogy": true}, {"formula": "KRhSe2", "space_group": "P-3m1", "share_of_atoms": 0.222, "formation_energy_eV_per_atom": -0.872, "structure_is_from": "Alexandria"}, {"formula": "Co", "share_of_atoms": 0.042}], "energy_above_that_mixture_meV_per_atom": 2}, "structure": {"cell": {"a": 8.398, "b": 3.782, "c": 9.478, "beta": 113.43}, "sites": [["K", "2e", 0.2302, 0.25, 0.2546], ["Co", "2e", 0.0832, 0.25, 0.6], ["Rh", "2e", 0.6739, 0.25, 0.1535], ["Se", "2e", 0.127, 0.25, 0.8614], ["Se", "2e", 0.53, 0.25, 0.8694], ["Se", "2e", 0.768, 0.25, 0.4488]], "relaxed_in": "r²SCAN", "before_relaxation": {"source": "a calculated one from the Alexandria database", "space_group": "P2_1/m", "cell": {"a": 8.467, "b": 3.787, "c": 9.46, "beta": 114.33}, "sites": [["K", "2e", 0.2342, 0.25, 0.2585], ["Co", "2e", 0.0843, 0.25, 0.603], ["Rh", "2e", 0.6843, 0.25, 0.1576], ["Se", "2e", 0.123, 0.25, 0.8606], ["Se", "2e", 0.5235, 0.25, 0.865], ["Se", "2e", 0.7846, 0.25, 0.4541]]}}, "notes_on_the_results": {"notes": ["Through its 4 Se, Co shares edges with 2 Co and 2 Rh, and corners with 2 Co (Co–Se–Co 103°) and 1 Rh. Through its 6 Se, Rh shares edges with 2 Co and 4 Rh, and a corner with 1 Co. That count leaves out K.", "The formation energy is relative to bcc K, ferromagnetic fcc Co (lower in r²SCAN than its usual form), fcc Rh and trigonal Se.", "In its magnetic order, a distortion strains the crystal by up to 1.0% and shifts atoms by up to 0.08 Å, which is averaged out in the structure that is given."]}, "run_times": {"relaxation_and_ground_state": ["The learned potential PET-OMat, first guess at the structure, which DFT may not use (12 atoms): 8 s on 4 vCPUs (Intel Xeon).", "r²SCAN single point, 2 runs (12 atoms): 33 s (36 k-points, spin-polarised) and 36 s (168 k-points, light settings) on 4 vCPUs (Intel Xeon).", "r²SCAN single point, 15 runs (spin-polarised): from 12 s (12 atoms, 168 k-points, light settings) to 75 s (24 atoms, 72 k-points) on 16 vCPUs, summing to 9.7 min.", "r²SCAN relaxation, 3 runs (spin-polarised, 7 steps): from 41 s (24 atoms, 36 k-points) to 79 s (12 atoms, 144 k-points) on 16 vCPUs (Intel Xeon), summing to 2.8 min.", "r²SCAN single point with band energies, 3 runs (24 atoms, 72 k-points, spin-polarised): from 1.8 min (bands at 53 k-points) to 6.2 min (bands at 156 k-points) on 16 vCPUs, summing to 11 min.", "Together these used 6.3 vCPU-hours."]}}